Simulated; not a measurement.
{"formula": "Y8P3OS4", "space_group": "R-3m", "property": "Bader charges", "method": {"name": "r²SCAN, with Bader's analysis of the density", "program": "our DFT code", "known_error": "In our tests on over 100 crystals, our DFT code's and VASP's mean charges of an element differed by 0.01 e in the median, and by about 0.3 e at most, in perchlorates, where our DFT code's match a calculation with all the electrons."}, "notes": ["Sites are numbered by element in the order of the structure's list, and are given only where an element's atoms differ by 0.05 e or more.", "A Bader charge is not an oxidation state: in a salt it's usually smaller, and in an alloy it also counts how the atoms share the space.", "Our own script averages the atoms' charges, and gives any maximum of the density on a bond between two like atoms of a non-metal or metalloid to those atoms.", "Electrons between the atoms, as in an electride, count as an atom's unless the density has a maximum there."], "structure": {"cell": {"a": 7.769, "c": 19.239}, "sites": [["Y", "6c", 0, 0, 0.2474], ["Y", "18h", 0.1611, 0.8389, 0.5776], ["P", "9d", 0.5, 0, 0.5], ["O", "3b", 0, 0, 0.5], ["S", "3a", 0, 0, 0], ["S", "9e", 0.5, 0, 0]], "relaxed_in": "r²SCAN", "starting_structure": "a calculated one from the Alexandria database"}, "values": {"mean_charges_e": {"Y": 1.78, "P": -2.08, "O": -1.58, "S": -1.61}, "charges_of_unlike_sites_e": {"S1": -1.55, "S2": -1.63}, "mean_basin_volumes_Å3": {"Y": 15.2, "P": 28.9, "O": 17.4, "S": 27.5}}, "ground_state": {"method": "r²SCAN", "program": "our DFT code", "energy_above_hull_meV_per_atom": 94, "magnetic_order": "none"}, "run_times": {"this_property": ["Our DFT code, r²SCAN single point with Bader charges (16 atoms, 9×9×9 k-mesh): 10 s on 16 vCPUs (AMD EPYC)."]}}